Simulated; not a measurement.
{"material": "Sr3Au2", "space_group": "R-3 (148)", "method": "Plane-wave PAW DFT in our DFT code, on a perfect, fully ordered crystal, which may really be disordered, or stable only at another pressure or temperature. The main method, r²SCAN, relaxed it at 0 K within its space group, and searched its primitive cell for a lower electronic or magnetic state. Its Fermi surface is in r²SCAN, PBEsol, LAK (the meta-GGA of Lebeda, Aschebrock and Kümmel), HSE06 and r²SCAN with spin–orbit coupling, all from that structure and any moments, with no further search. Spin–orbit coupling is left out unless it's named. The interpolated bands were cut into sheets at a row of energies, for a thermal mean at 295 K, and Chambers's formula was summed over the electrons' semiclassical orbits on them, without magnetic breakdown. Except in any section on phonons, the scattering isn't calculated. Every state is assumed to have either the same mean free path λ or the same relaxation time, whose size then cancels from the weak-field Hall coefficient. In r²SCAN, PBEsol, LAK, HSE06 and r²SCAN with spin–orbit coupling the sheets are the program's coarser ones, since the run with the usual ones failed. The Hall tensors for assumed scattering in r²SCAN, PBEsol, LAK, HSE06 and r²SCAN with spin–orbit coupling, at 295 K, and any bands' parts of them, come instead from further runs, in which our own code summed the weak-field limit of Chambers's formula over the sheets' triangles, with no orbits. Those sheets were cut at the usual accuracy.", "definitions": "The Hall tensor R is that of E = (R B) × J, and is negative for electrons. Its mean is a third of its trace. The Hall density is 1/|eR|, from that mean, and counts the carriers only for a single round pocket. ρλ is the resistivity times an equal path, and its mean is that of the mean conductivity. The Hall mobility is the size of the mean R over the mean resistivity, so in an anisotropic metal it mixes directions. It's left out where the anisotropy is extreme, or puts it above the mobility for every choice of axes. The ballistic conductance is per area of the named plane. x lies along a, y in the plane of a and b, and z at right angles to both.", "tests": "Our tests, as shares of a Hall tensor's largest component (or of 0.5e-10 m³/C, if that is more), for assumed scattering: in the main method, finer meshes and sheets moved about 4,000 metals' tensors at 0 K by a median 0.3%, about one in 100 by over 10%, and the worst by 56%. Our own sum over the triangles stands in for the orbits where the usual sheets failed, where ρλ differs over tenfold between directions, or where the tensors at 0 and 295 K lie very far apart. In PBEsol, VASP with BoltzTraP2 repeated 131 cells of up to 8 atoms within a median 2.5% for equal paths and 5% for equal times, though a tenth were over about 20% off, and the worst 73%. The finer settings moved the mean transverse magnetoresistance at 100 T nm by a median 0.3% of itself and up to 20%, where it's over 0.001%. HSE06's k-mesh is twice as coarse as the others', and neither it nor the phonons' meshes were tested.", "lab_check": "Our Hall coefficients missed their lab check, which was fixed beforehand for equal paths. In 15 nonmagnetic compounds at room temperature, two of them silicides and none an aluminide, the main method's differed from the measured ones by a median 59%, with one sign wrong, and 5 of 14 elements' signs were wrong too. For equal times the compounds' differed by 57%, with no sign wrong. With the phonons' own scattering they differed by 39%, with no sign wrong, in the 14 that gave a value. Most of the measurements are of films or were read off figures, and three doubtful ones were left out. Other studies of three of our worst misses, which we looked for only afterwards, differ from those used by up to tenfold and lie nearer to ours, so these figures may overstate our errors up to twofold.", "series": ["The Au–Sr system: Hall coefficients"], "doubts": ["Some of these results are doubtful; see the notes after them."], "with_the_phonons'_scattering": "Its phonons weren't calculated, so its stability is unchecked too.", "Hall_coefficient_at_295_K_for_assumed_scattering_1e-10_m3_C": {"r²SCAN": {"equal_mean_free_paths": {"field along a": 3.29, "field along c": 4.71, "mean": 3.77}, "equal_relaxation_times": {"field along a": -2.45, "field along c": 2.12, "mean": -0.927}}, "PBEsol": {"equal_mean_free_paths": {"field along a": 4.14, "field along c": 6.1, "mean": 4.79}, "equal_relaxation_times": {"field along a": -0.319, "field along c": 4.65, "mean": 1.34}}, "LAK": {"equal_mean_free_paths": {"field along a": 1.61, "field along c": 1.88, "mean": 1.7}, "equal_relaxation_times": {"field along a": -5.55, "field along c": -0.735, "mean": -3.95}}, "HSE06": {"equal_mean_free_paths": {"field along a": 2.88, "field along c": 6.23, "mean": 4.0}, "equal_relaxation_times": {"field along a": -2.59, "field along c": 1.68, "mean": -1.17}}, "r²SCAN with spin–orbit coupling": {"equal_mean_free_paths": {"field along a": 7.82, "field along c": -3.2, "mean": 4.15}, "equal_relaxation_times": {"field along a": -8.74, "field along c": -11.1, "mean": -9.53}}}, "its_mean_for_equal_paths": {"sign": "All 5 methods with a value have it positive, though they share that assumption.", "range_across_methods_1e-10_m3_C": 3.09, "as_percent_of_their_mean_size": 84.0, "equal_times_give_the_opposite_sign_in": ["r²SCAN", "LAK", "HSE06", "r²SCAN with spin–orbit coupling"]}, "from_that_mean": {"PBEsol": {"sign": "as of holes", "Hall_density_1e22_per_cm3": 1.3, "Hall_density_per_atom": 0.433, "Hall_mobility_for_each_nm_of_path_cm2_V_s": 1.37}}, "by_band_in_r²SCAN_for_equal_paths": {"about": "The bands near the Fermi level, upwards in energy, but for those with next to no part. Two that a screw axis sticks together on a face of the zone count as one.", "bands": [{"percent_of_the_conductivity": 2.5, "part_of_the_mean_Hall_coefficient_1e-10_m3_C": 2.28}, {"percent_of_the_conductivity": 57.9, "part_of_the_mean_Hall_coefficient_1e-10_m3_C": 13.2}, {"percent_of_the_conductivity": 31.8, "part_of_the_mean_Hall_coefficient_1e-10_m3_C": -7.63}, {"percent_of_the_conductivity": 7.8, "part_of_the_mean_Hall_coefficient_1e-10_m3_C": -4.11}]}, "magnetoresistance": {"about": "The rise of the resistivity in a field, in % and to no finer than 0.001, for equal paths. It depends only on the field times the path. A mean is over fields and currents along x, y and z. These values have no lab check.", "transverse_mean": {"r²SCAN": {"100 T nm": 5.8, "1000 T nm": 100.0}, "PBEsol": {"100 T nm": 5.7, "1000 T nm": 100.0}, "LAK": {"100 T nm": 5.2, "1000 T nm": 97.0}, "HSE06": {"100 T nm": 6.0, "1000 T nm": 110.0}, "r²SCAN with spin–orbit coupling": {"100 T nm": 4.4, "1000 T nm": 95.0}}, "longitudinal_mean": {"r²SCAN": {"100 T nm": 3.4, "1000 T nm": 46.0}, "PBEsol": {"100 T nm": 3.4, "1000 T nm": 47.0}, "LAK": {"100 T nm": 3.1, "1000 T nm": 40.0}, "HSE06": {"100 T nm": 3.5, "1000 T nm": 46.0}, "r²SCAN with spin–orbit coupling": {"100 T nm": 2.2, "1000 T nm": 36.0}}, "in_r²SCAN_at_100_T_nm": {"field along x": {"current along x": 4.0, "current along y": 7.4, "current along z": 4.7}, "field along y": {"current along x": 7.4, "current along y": 4.1, "current along z": 4.7}, "field along z": {"current along x": 5.3, "current along y": 5.3, "current along z": 2.2}}}, "Fermi_surface": {"r²SCAN": {"rho_lambda_1e-16_ohm_m2": {"along a": 41.0, "along c": 26.2, "mean": 34.5}, "mean_speed_1e5_m_s": 3.78, "ballistic_conductance_1e15_S_m2": {"(0001)": 0.254, "(10-10)": 0.193, "(11-20)": 0.195, "(10-11)": 0.204}}, "PBEsol": {"rho_lambda_1e-16_ohm_m2": {"along a": 42.0, "along c": 26.0, "mean": 34.9}, "mean_speed_1e5_m_s": 3.64, "ballistic_conductance_1e15_S_m2": {"(0001)": 0.256, "(10-10)": 0.189, "(11-20)": 0.192, "(10-11)": 0.202}}, "LAK": {"rho_lambda_1e-16_ohm_m2": {"along a": 40.5, "along c": 25.7, "mean": 34.0}, "mean_speed_1e5_m_s": 3.83, "ballistic_conductance_1e15_S_m2": {"(0001)": 0.258, "(10-10)": 0.195, "(11-20)": 0.196, "(10-11)": 0.209}}, "HSE06": {"rho_lambda_1e-16_ohm_m2": {"along a": 40.0, "along c": 25.5, "mean": 33.6}, "mean_speed_1e5_m_s": 4.53, "ballistic_conductance_1e15_S_m2": {"(0001)": 0.261, "(10-10)": 0.198, "(11-20)": 0.2, "(10-11)": 0.21}}, "r²SCAN with spin–orbit coupling": {"rho_lambda_1e-16_ohm_m2": {"along a": 53.5, "along c": 34.7, "mean": 45.3}, "mean_speed_1e5_m_s": 2.85, "ballistic_conductance_1e15_S_m2": {"(0001)": 0.195, "(10-10)": 0.148, "(11-20)": 0.149, "(10-11)": 0.156}}}, "at_0_K": {"Hall_coefficient_1e-10_m3_C": {"r²SCAN": {"equal_mean_free_paths": {"field along a": 4.37, "field along c": 4.14, "mean": 4.29}, "equal_relaxation_times": {"field along a": -1.83, "field along c": 2.95, "mean": -0.237}}, "r²SCAN with spin–orbit coupling": {"equal_mean_free_paths": {"field along a": 11.0, "field along c": -4.5, "mean": 5.84}, "equal_relaxation_times": {"field along a": -6.35, "field along c": -10.2, "mean": -7.64}}}, "largest_change_of_a_component_with_finer_meshes_and_sheets_in_r²SCAN": {"equal_mean_free_paths": {"1e-10_m3_C": 0.026, "percent_of_the_largest_component": 0.6}, "equal_relaxation_times": {"1e-10_m3_C": 0.024, "percent_of_the_largest_component": 0.8}}}, "copper_calculated_likewise": {"Hall_coefficient_at_295_K_1e-10_m3_C": {"with_the_phonons'_scattering": {"r²SCAN": -0.399, "PBEsol": -0.389, "RPBE": -0.477}, "equal_mean_free_paths": {"r²SCAN": -0.357, "PBEsol": -0.358, "LAK": -0.35, "HSE06": -0.375}, "equal_relaxation_times": {"r²SCAN": -0.452, "PBEsol": -0.453, "LAK": -0.444, "HSE06": -0.472}}, "transverse_magnetoresistance_at_100_T_nm_percent": {"r²SCAN": 0.027, "PBEsol": 0.027, "LAK": 0.027, "HSE06": 0.028}}, "structure_in_r²SCAN": {"conventional_cell": {"lengths_A": [9.6567, 9.6567, 18.5184], "angles_deg": [90.0, 90.0, 120.0]}, "primitive_vectors_A": [[4.8284, 2.7877, 6.1728], [-4.8284, 2.7877, 6.1728], [0.0, -5.5753, 6.1728]], "fractional_sites": [["Sr", 0.0, 0.0, 0.0], ["Sr", 0.201, 0.201, 0.201], ["Sr", 0.799, 0.799, 0.799], ["Sr", 0.6052, 0.8435, 0.3309], ["Sr", 0.3309, 0.6052, 0.8435], ["Sr", 0.8435, 0.3309, 0.6052], ["Sr", 0.3948, 0.1565, 0.6691], ["Sr", 0.6691, 0.3948, 0.1565], ["Sr", 0.1565, 0.6691, 0.3948], ["Au", 0.5911, 0.1542, 0.9561], ["Au", 0.9561, 0.5911, 0.1542], ["Au", 0.1542, 0.9561, 0.5911], ["Au", 0.4089, 0.8458, 0.0439], ["Au", 0.0439, 0.4089, 0.8458], ["Au", 0.8458, 0.0439, 0.4089]]}, "notes_on_the_results": {"doubts": ["In HSE06 the program warned of a possible lower state, with a gap or unpaired spins, though true metals can get that warning too. None was searched for.", "The mean Hall coefficient's sign depends on the scattering: r²SCAN's for equal paths is the opposite of that for equal times, and so may be wrong.", "In r²SCAN its bands' parts of the mean Hall coefficient for equal paths nearly cancel, so unequal scattering could change even its sign.", "In LAK the Hall tensor's terms change sharply with energy, which our row of energies may not resolve, so at 295 K it may be 10% off or more."]}, "run_times": ["r²SCAN relaxation of the crystal, with a search for lower electronic states, in our DFT code (15 atoms): 1,221 s on 32 vCPUs (Intel Xeon).", "r²SCAN Fermi sheets at 295 K, with their orbits in a magnetic field, in our DFT code, in which at least one calculation stopped for want of memory: 294 s on 16 vCPUs (Intel Xeon).", "r²SCAN Fermi sheets at 295 K, with their orbits in a magnetic field, in our DFT code (15 atoms): 255 s on 16 vCPUs (Intel Xeon).", "r²SCAN Fermi sheets at 0 K, with their orbits in a magnetic field, in our DFT code, 2 runs (15 atoms): 84 to 137 s each on 16 vCPUs (Intel Xeon).", "PBEsol Fermi sheets at 295 K, with their orbits in a magnetic field, in our DFT code, in which at least one calculation stopped for want of memory: 536 s on 16 vCPUs (Intel Xeon).", "PBEsol Fermi sheets at 295 K, with their orbits in a magnetic field, in our DFT code (15 atoms): 55 s on 16 vCPUs (AMD EPYC).", "LAK Fermi sheets at 295 K, with their orbits in a magnetic field, in our DFT code, in which at least one calculation stopped for want of memory: 369 s on 16 vCPUs (AMD EPYC 9755).", "LAK Fermi sheets at 295 K, with their orbits in a magnetic field, in our DFT code (15 atoms): 148 s on 16 vCPUs (Intel Xeon).", "HSE06 Fermi sheets at 295 K, with their orbits in a magnetic field, in our DFT code, in which at least one calculation stopped for want of memory: 651 s on 16 vCPUs (Intel Xeon).", "HSE06 Fermi sheets at 295 K, with their orbits in a magnetic field, in our DFT code (15 atoms): 105 s on 16 vCPUs (Intel Xeon).", "r²SCAN with spin–orbit coupling Fermi sheets at 295 K, with their orbits in a magnetic field, in our DFT code, in which at least one calculation stopped for want of memory: 385 s on 16 vCPUs (Intel Xeon).", "r²SCAN with spin–orbit coupling Fermi sheets at 295 K, with their orbits in a magnetic field, in our DFT code (15 atoms): 322 s on 16 vCPUs (Intel Xeon).", "r²SCAN with spin–orbit coupling Fermi sheets at 0 K, with their orbits in a magnetic field, in our DFT code (15 atoms): 462 s on 16 vCPUs (Intel Xeon).", "r²SCAN Fermi sheets at 295 K, for the sum over their triangles, in our DFT code (15 atoms): 349 s on 16 vCPUs (AMD EPYC).", "PBEsol Fermi sheets at 295 K, for the sum over their triangles, in our DFT code, 2 runs (15 atoms): 37 to 849 s each on 16 vCPUs (AMD EPYC, Intel Xeon).", "LAK Fermi sheets at 295 K, for the sum over their triangles, in our DFT code, 2 runs (15 atoms): 219 to 328 s each on 16 vCPUs (AMD EPYC).", "HSE06 Fermi sheets at 295 K, for the sum over their triangles, in our DFT code, 2 runs (15 atoms): 159 to 590 s each on 16 vCPUs (AMD EPYC, Intel Xeon).", "r²SCAN with spin–orbit coupling Fermi sheets at 295 K, for the sum over their triangles, in our DFT code, 2 runs (15 atoms): 283 to 1,078 s each on 16 vCPUs (AMD EPYC, Intel Xeon)."]}